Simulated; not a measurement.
{"formula": "CoNi2As4", "space_group": "C2/m", "property": "relaxed structure and formation energy", "method": {"name": "r²SCAN", "program": "dft", "known_error": "On compounds other than oxides and halides in our tests, it missed measured formation enthalpies by 0.06 eV per atom and volumes by 1.6% on average. Its competing phases and elements may have used any of our builds. Put on one zero, their energies agreed within 0.13 meV per atom in nine of ten, but about one magnetic run in fifty ended in another state."}, "notes": ["A learned potential took the relaxation's first steps, and DFT finished it. No distortion of lower symmetry was looked for, except any that an order of spins or orbitals brings, so the crystal may be unstable against one.", "The hull is built from a list of measured and predicted phases of these elements, in the same method. Most of those were relaxed by a learned potential and then loosely by DFT, which in a few left the potential's cell as it was.", "In our tests the cohesive energies of 22 transition metals missed by 0.4 eV per atom on average, and a compound carries its elements' errors in proportion.", "The states at the Fermi level are averaged over about 0.1 eV.", "A label such as As1 counts that element's sites, in the structure's order.", "Our list of phases has no other structure of this formula, so none was compared.", "r²SCAN puts the magnetic metals Cr, Fe and Co too low in energy beside many of their compounds, so one that has been made can seem unstable, most of all where that element is among its competing phases. In our tests, the formation energies of CoSb, Co₂P, Zr₂Co, HfCo₂, FeGe, FeSi and Cr₃Si lay about 0.1 to 0.2 eV per atom above measured ones, but those of Pt's alloys with Cr or Fe (CrPt₃, FePt, FePt₃ and Fe₃Pt) lay about as far below."], "structure": {"cell": {"a": 11.139, "b": 3.566, "c": 6.004, "beta": 119.51}, "sites": [["Co", "2a", 0, 0, 0], ["Ni", "4i", 0.264, 0, 0.2841], ["As", "4i", 0.1078, 0, 0.4558], ["As", "4i", 0.3688, 0, 0.0236]], "relaxed_in": "r²SCAN", "before_relaxation": {"source": "a calculated one from the Alexandria database", "space_group": "C2/m", "cell": {"a": 11.238, "b": 3.607, "c": 6.042, "beta": 119.56}, "sites": [["Co", "2a", 0, 0, 0], ["Ni", "4i", 0.2634, 0, 0.2855], ["As", "4i", 0.1062, 0, 0.4552], ["As", "4i", 0.3693, 0, 0.025]]}}, "values": {"formation_energy_eV_per_atom": -0.226, "energy_above_hull_meV_per_atom": 69, "cohesive_energy_eV_per_atom": 3.87, "band_gap_eV": 0.0, "states_at_fermi_level_per_eV_per_atom": 0.39, "unenhanced_sommerfeld_coefficient_mJ_per_K2_per_mol_of_atoms": 0.93, "density_g_per_cm3": 7.62, "volume_Å3_per_atom": 14.82, "magnetic_order": "none", "dimensions_of_bonding": 3, "is_polar": false, "nearest_neighbours_Å": {"Ni–As": 2.34, "Co–As": 2.35}, "neighbours": {"Co": "6 As (4 at 2.35 and 2 at 2.39 Å) and 2 Ni at 2.57 Å [CoAs₆ octahedron, angles 82 to 98°]", "Ni": "6 As at 2.34 to 2.47 Å and 1 Co at 2.57 Å [NiAs₆ octahedron, angles 79 to 99°]", "As1": "3 Ni (2 at 2.34 and 1 at 2.42 Å), 1 Co at 2.39 Å and 1 As at 2.70 Å", "As2": "2 Co at 2.35 Å and 3 Ni (1 at 2.37 and 2 at 2.47 Å)"}, "shortest_distances_of_other_pairs_Å": {"Ni–Ni": 3.29, "Co–Co": 3.57}, "lowest_mixture_of_other_formulas": [{"formula": "Ni11As8", "space_group": "P4_12_12", "share_of_atoms": 0.493, "formation_energy_eV_per_atom": -0.309, "structure_is_from": "the Materials Project"}, {"formula": "CoAs3", "space_group": "Im-3", "share_of_atoms": 0.312, "formation_energy_eV_per_atom": -0.285, "structure_is_from": "the Materials Project"}, {"formula": "CoAs2", "space_group": "P2_1/c", "share_of_atoms": 0.195, "formation_energy_eV_per_atom": -0.277, "structure_is_from": "the Materials Project"}], "energy_above_that_mixture_meV_per_atom": 69}, "notes_on_the_results": {"notes": ["Through its 6 As, Co shares faces with 2 Ni, edges with 2 Co, and corners with 12 Ni. Through its 6 As, Ni shares a face with 1 Co, edges with 6 Ni, and corners with 6 Co.", "The formation energy is relative to ferromagnetic fcc Co (lower in r²SCAN than its usual form), ferromagnetic fcc Ni and black As (not its usual form).", "No lower state came from starting with parallel or opposed spins."]}, "run_times": {"relaxation_and_ground_state": ["The learned potential PET-OMat, first guess at the structure, which DFT may not use (7 atoms): 7 s on 4 vCPUs (AMD EPYC).", "r²SCAN single point, 7 runs (7 atoms): from 10 s (300 k-points, light settings) to 19 s (300 k-points, spin-polarised, light settings) on 4 vCPUs (AMD EPYC), summing to 88 s.", "r²SCAN single point, 5 runs: from 13 s to 22 s (both of those: 14 atoms, 180 k-points, spin-polarised, light settings) on 16 vCPUs, summing to 88 s.", "r²SCAN relaxation, 2 runs (7 atoms): 16 s (384 k-points, 8 steps) and 18 s (960 k-points, 5 steps) on 16 vCPUs.", "r²SCAN single point with band energies (7 atoms, 480 k-points, bands at 596 k-points): 12 s on 16 vCPUs (AMD EPYC).", "Together these used 42 vCPU-minutes."]}}